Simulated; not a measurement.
{"series": "Ions by the loss of H from CH2BrX, in the gas", "what_changes": "the ligand X", "about": "These values are gathered from the members' own records, and the series may have further members that aren't given here. A pair of members is compared in the methods that have both. The methods disagree on it if two put it in opposite orders, each by more than any stated margin, and it's otherwise too close to tell if one is within that margin. Signs are counted likewise. A percentage is null where the mean size is within the margin. Agreement between methods doesn't show that they're right.", "quantities": [{"quantity": "the threshold at 0 K of dissociative attachment, with the electron on what is lost, in eV", "methods_and_checks": ["A threshold is the least energy that an electron has to bring for the parts at rest, with no barrier or resonance calculated, and a negative one means that the step gives out energy. Single points in PySCF, in a triple-zeta basis with diffuse functions (quadruple zeta for CCSD(T)), on ωB97X-D3(BJ) structures, with a shared spin–orbit shift and, unless the value is vertical, zero-point energy. A member may never have been made. Each ion has the lowest form that any start reached. Other isomers weren't searched for, and may lie lower. Thresholds of attachment aren't checked against measurements."], "members": [{"member": "e⁻ + CH2FBr → CHFBr + H⁻ (X = F)", "ωB97M-V": 3.45, "PBE0-D3(BJ)": 3.46, "r²SCAN-D4": 3.3, "B2GP-PLYP-D3(BJ)": 3.63, "CCSD(T)": 3.51}, {"member": "e⁻ + CH2ClBr → CHClBr + H⁻ (X = Cl)", "ωB97M-V": 3.32, "PBE0-D3(BJ)": 3.33, "r²SCAN-D4": 3.17, "B2GP-PLYP-D3(BJ)": 3.5, "CCSD(T)": 3.38}, {"member": "e⁻ + CH2BrI → CHBrI + H⁻ (X = I)", "ωB97M-V": 3.35, "PBE0-D3(BJ)": 3.36, "r²SCAN-D4": 3.19, "B2GP-PLYP-D3(BJ)": 3.52, "CCSD(T)": 3.38}], "agreement": {"margin": 0.05, "all methods": {"on_each_member's_sign": {"agree": 3, "disagree": 0}, "on_each_pair's_order": {"agree": 2, "disagree": 0, "too_close_to_tell": 1}}, "PBE0-D3(BJ) against ωB97M-V": {"on_each_member's_sign": {"agree": 3, "disagree": 0}, "on_each_pair's_order": {"agree": 2, "disagree": 0, "too_close_to_tell": 1}, "mean_difference": 0.01, "mean_absolute_difference_as_percent_of_the_mean_size": 0.3, "mean_absolute_difference_in_changes_between_members_as_percent_of_their_mean_size": 0.0}, "r²SCAN-D4 against ωB97M-V": {"on_each_member's_sign": {"agree": 3, "disagree": 0}, "on_each_pair's_order": {"agree": 2, "disagree": 0, "too_close_to_tell": 1}, "mean_difference": -0.153, "mean_absolute_difference_as_percent_of_the_mean_size": 4.5, "mean_absolute_difference_in_changes_between_members_as_percent_of_their_mean_size": 7.7}, "B2GP-PLYP-D3(BJ) against ωB97M-V": {"on_each_member's_sign": {"agree": 3, "disagree": 0}, "on_each_pair's_order": {"agree": 2, "disagree": 0, "too_close_to_tell": 1}, "mean_difference": 0.177, "mean_absolute_difference_as_percent_of_the_mean_size": 5.2, "mean_absolute_difference_in_changes_between_members_as_percent_of_their_mean_size": 7.7}, "CCSD(T) against ωB97M-V": {"on_each_member's_sign": {"agree": 3, "disagree": 0}, "on_each_pair's_order": {"agree": 2, "disagree": 0, "too_close_to_tell": 1}, "mean_difference": 0.05, "mean_absolute_difference_as_percent_of_the_mean_size": 1.5, "mean_absolute_difference_in_changes_between_members_as_percent_of_their_mean_size": 23.1}}}, {"quantity": "the threshold at 0 K of dissociative ionisation, in eV", "methods_and_checks": ["A threshold is the least energy that an electron has to bring for the parts at rest, with no barrier or resonance calculated, and a negative one means that the step gives out energy. Single points in PySCF, in a triple-zeta basis with diffuse functions (quadruple zeta for CCSD(T)), on ωB97X-D3(BJ) structures, with a shared spin–orbit shift and, unless the value is vertical, zero-point energy. A member may never have been made. Each ion has the lowest form that any start reached. Other isomers weren't searched for, and may lie lower. The check that follows covers only the members that are marked as within it. On 16 measured thresholds of dissociative ionisation (of halomethanes, three hydrides and three carbonyls), ωB97M-V is off by a mean of 0.25 eV (2.1%), which passes the limit of 3% that was set beforehand, as do its trends."], "members": [{"member": "e⁻ + CH2FBr → CHFBr⁺ + H + 2 e⁻ (X = F)", "note": "It's within the check.", "ωB97M-V": 12.45, "PBE0-D3(BJ)": 12.42, "r²SCAN-D4": 12.38, "B2GP-PLYP-D3(BJ)": 12.43, "CCSD(T)": 12.53}, {"member": "e⁻ + CH2ClBr → CHClBr⁺ + H + 2 e⁻ (X = Cl)", "note": "It's within the check.", "ωB97M-V": 12.21, "PBE0-D3(BJ)": 12.13, "r²SCAN-D4": 12.07, "B2GP-PLYP-D3(BJ)": 12.13, "CCSD(T)": 12.27}, {"member": "e⁻ + CH2BrI → CHBrI⁺ + H + 2 e⁻ (X = I)", "note": "It's within the check.", "ωB97M-V": 12.04, "PBE0-D3(BJ)": 11.9, "r²SCAN-D4": 11.82, "B2GP-PLYP-D3(BJ)": 11.87, "CCSD(T)": 12.0}], "agreement": {"margin": 0.05, "all methods": {"on_each_member's_sign": {"agree": 3, "disagree": 0}, "on_each_pair's_order": {"agree": 3, "disagree": 0}}, "PBE0-D3(BJ) against ωB97M-V": {"on_each_member's_sign": {"agree": 3, "disagree": 0}, "on_each_pair's_order": {"agree": 3, "disagree": 0}, "mean_difference": -0.0833, "mean_absolute_difference_as_percent_of_the_mean_size": 0.7, "mean_absolute_difference_in_changes_between_members_as_percent_of_their_mean_size": 26.8}, "r²SCAN-D4 against ωB97M-V": {"on_each_member's_sign": {"agree": 3, "disagree": 0}, "on_each_pair's_order": {"agree": 3, "disagree": 0}, "mean_difference": -0.143, "mean_absolute_difference_as_percent_of_the_mean_size": 1.2, "mean_absolute_difference_in_changes_between_members_as_percent_of_their_mean_size": 36.6}, "B2GP-PLYP-D3(BJ) against ωB97M-V": {"on_each_member's_sign": {"agree": 3, "disagree": 0}, "on_each_pair's_order": {"agree": 3, "disagree": 0}, "mean_difference": -0.09, "mean_absolute_difference_as_percent_of_the_mean_size": 0.7, "mean_absolute_difference_in_changes_between_members_as_percent_of_their_mean_size": 36.6}, "CCSD(T) against ωB97M-V": {"on_each_member's_sign": {"agree": 3, "disagree": 0}, "on_each_pair's_order": {"agree": 3, "disagree": 0}, "mean_difference": 0.0333, "mean_absolute_difference_as_percent_of_the_mean_size": 0.5, "mean_absolute_difference_in_changes_between_members_as_percent_of_their_mean_size": 29.3}}}, {"quantity": "the threshold at 0 K of dissociative attachment, with the electron on what remains, in eV", "methods_and_checks": ["A threshold is the least energy that an electron has to bring for the parts at rest, with no barrier or resonance calculated, and a negative one means that the step gives out energy. Single points in PySCF, in a triple-zeta basis with diffuse functions (quadruple zeta for CCSD(T)), on ωB97X-D3(BJ) structures, with a shared spin–orbit shift and, unless the value is vertical, zero-point energy. A member may never have been made. Each ion has the lowest form that any start reached. Other isomers weren't searched for, and may lie lower. Thresholds of attachment aren't checked against measurements."], "members": [{"member": "e⁻ + CH2FBr → CHFBr⁻ + H (X = F)", "ωB97M-V": 2.83, "PBE0-D3(BJ)": 2.87, "r²SCAN-D4": 2.79, "B2GP-PLYP-D3(BJ)": 2.86, "CCSD(T)": 2.84}, {"member": "e⁻ + CH2ClBr → CHClBr⁻ + H (X = Cl)", "ωB97M-V": 2.55, "PBE0-D3(BJ)": 2.55, "r²SCAN-D4": 2.47, "B2GP-PLYP-D3(BJ)": 2.55, "CCSD(T)": 2.53}, {"member": "e⁻ + CH2BrI → CHBrI⁻ + H (X = I)", "ωB97M-V": 2.32, "PBE0-D3(BJ)": 2.28, "r²SCAN-D4": 2.19, "B2GP-PLYP-D3(BJ)": 2.3, "CCSD(T)": 2.26}], "agreement": {"margin": 0.05, "all methods": {"on_each_member's_sign": {"agree": 3, "disagree": 0}, "on_each_pair's_order": {"agree": 3, "disagree": 0}}, "PBE0-D3(BJ) against ωB97M-V": {"on_each_member's_sign": {"agree": 3, "disagree": 0}, "on_each_pair's_order": {"agree": 3, "disagree": 0}, "mean_difference": 0.0, "mean_absolute_difference_as_percent_of_the_mean_size": 1.0, "mean_absolute_difference_in_changes_between_members_as_percent_of_their_mean_size": 15.7}, "r²SCAN-D4 against ωB97M-V": {"on_each_member's_sign": {"agree": 3, "disagree": 0}, "on_each_pair's_order": {"agree": 3, "disagree": 0}, "mean_difference": -0.0833, "mean_absolute_difference_as_percent_of_the_mean_size": 3.2, "mean_absolute_difference_in_changes_between_members_as_percent_of_their_mean_size": 17.6}, "B2GP-PLYP-D3(BJ) against ωB97M-V": {"on_each_member's_sign": {"agree": 3, "disagree": 0}, "on_each_pair's_order": {"agree": 3, "disagree": 0}, "mean_difference": 0.00333, "mean_absolute_difference_as_percent_of_the_mean_size": 0.6, "mean_absolute_difference_in_changes_between_members_as_percent_of_their_mean_size": 9.8}, "CCSD(T) against ωB97M-V": {"on_each_member's_sign": {"agree": 3, "disagree": 0}, "on_each_pair's_order": {"agree": 3, "disagree": 0}, "mean_difference": -0.0233, "mean_absolute_difference_as_percent_of_the_mean_size": 1.2, "mean_absolute_difference_in_changes_between_members_as_percent_of_their_mean_size": 13.7}}}]}